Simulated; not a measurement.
{"formula": "Cs2AgInCl6", "space_group": "Fm-3m", "property": "relaxed structure and ground state", "method": {"name": "r²SCAN+D3", "program": "dft", "in_general": "The crystal is relaxed with density functional theory in a plane-wave PAW code, using r²SCAN+D3, with spin. That is r²SCAN, a meta-GGA functional, with the D3(BJ) correction for dispersion forces. DFT starts from a learned potential's guess (PET-MAD or PET-OMat) where that lies near the starting structure, and from the starting structure too where the guess goes far. A few collinear magnetic orders are tried wherever a moment survives, and the relaxation keeps the starting symmetry unless such an order lowers it. All this is at 0 K, for perfectly ordered crystals, without zero-point energy, spin–orbit coupling or a Hubbard U. D3 adds an attraction between pairs of atoms, whose strength goes by their elements and their numbers of neighbours. It is used with Becke–Johnson damping and without its three-body term. D4 has one, but its pair terms differ too, since they depend on charges and have other fitted numbers. In the binding between layers, chains or molecules, that difference outweighed the triples in about half of 38 crystals that we compared. For some elements the pairs' strength can change abruptly with the number of neighbours, which put steps of up to 75 meV per atom in the energies of their measured crystals as we scaled the cells. Such steps turned up with Cr, Mn, Fe, Co, Ni, Ge, Mo, Tc, Ru, Pd, In, Sn, W, Re, Tl and Pb, though seldom with some of them."}, "notes": ["The dispersion term of r²SCAN+D3 can change abruptly with an atom's number of neighbours. As we scaled measured crystals' cells, this put steps of up to 5 meV per atom in the energies of some with In. We didn't check this crystal or its elements' references for such a step. One could make its cell and energy wrong."], "values": {"volume_Å3_per_atom": 28.53, "density_g_per_cm3": 4.08, "formation_energy_eV_per_atom": -1.738, "band_gap_eV": 1.58, "least_direct_gap_eV": 1.58, "magnetic_order": "none"}, "structure": {"cell": {"a": 10.451}, "sites": [["Cs", "8c", 0.25, 0.25, 0.25], ["Ag", "4a", 0, 0, 0], ["In", "4b", 0.5, 0.5, 0.5], ["Cl", "24e", 0.258, 0, 0]], "relaxed_in": "r²SCAN+D3", "starting_structure": "a measured one from the Crystallography Open Database", "before_relaxation": {"space_group": "Fm-3m", "cell": {"a": 10.469}, "sites": [["Cs", "8c", 0.25, 0.25, 0.25], ["Ag", "4a", 0, 0, 0], ["In", "4b", 0.5, 0.5, 0.5], ["Cl", "24e", 0.2602, 0, 0]]}}, "measured": ["Measured at 213 K: a = 10.469 Å (Tran et al., Materials Horizons, 2017; COD 1546186). The relaxed volume is 0.5% smaller. In the measured cell, the relaxed fractional coordinates put every atom within 0.03 Å of its measured place."], "notes_on_the_results": {"notes": ["Relaxed Cs₂AgInCl₆: space group Fm-3m, 10 atoms in the primitive cell, 28.53 Å³ per atom, 4.08 g/cm³", "Neighbours: Cs has 12 Cl at 3.70 Å [CsCl₁₂ cuboctahedron]. Ag has 6 Cl at 2.70 Å [AgCl₆ octahedron]. In has 6 Cl at 2.53 Å [InCl₆ octahedron]. Cl has 1 In at 2.53 Å, 1 Ag at 2.70 Å (In–Cl–Ag 180°) and 4 Cs at 3.70 Å.", "Formation energy: −1.738 eV per atom, from bcc Cs (space group Im-3m), fcc Ag (space group Fm-3m), fcc In (space group Fm-3m, not its usual form) and Cl₂ molecules.", "Magnetism: no moments survive from a start with parallel spins.", "Band gap (r²SCAN+D3): 1.58 eV, direct, at Γ."]}, "run_times": {"this_calculation": ["r²SCAN+D3 single point, 2 runs (10 atoms): 5 s (3×3×3 k-mesh, spin-polarised) and 7 s (5×5×5 k-mesh) on 4 vCPUs (Intel Xeon).", "r²SCAN+D3 relaxation (10 atoms, 3×3×3 k-mesh, 5 steps): 8 s on 4 vCPUs (Intel Xeon).", "r²SCAN+D3 single point with band energies, 2 runs (10 atoms, 3×3×3 k-mesh): 5 s (bands at 2 k-points) and 10 s (bands at 20 k-points) on 4 vCPUs (Intel Xeon).", "s-dftd3, D3 dispersion energies at several volumes (10 atoms): 1 s on 4 vCPUs (Intel Xeon).", "Together these used 2.4 vCPU-minutes."]}}